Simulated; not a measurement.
{"formula": "C14H19NO5S", "space_group": "P2_1", "property": "refractive index and optical absorption", "method": {"name": "r²SCAN+rVV10 by independent particles, moved to HSE06's gap, without excitons, local fields, phonons or spin–orbit coupling", "program": "dft", "known_error": "In our tests on three crystals of molecules or rare-gas atoms the refractive index was 6 to 9% too high, partly because their relaxed cells are denser than the measured ones."}, "notes": ["Local fields, which are strong in a molecule or a molecular ion, would lower the index most along its bonds, and can halve the birefringence, though they hardly changed a carbonate's.", "The onsets rest on HSE06's gap, which is too narrow in such crystals, and leave out excitons, which lower a real edge and so take back much of that error, or reverse it. In our two tests, that gap lay 0.3 and 0.4 eV above the measured edge of absorption.", "Coordinates of k are in the reciprocal axes of the conventional cell.", "The remaining notes are on the crystal's structure and ground state.", "In a crystal of molecules, the gap in r²SCAN+rVV10 was typically 35 to 45% narrower than by G₀W₀ in our tests."], "values": {"refractive_index_at_long_wavelengths": 1.64, "electronic_permittivity": 2.68, "refractive_index_at_589_nm": 1.66, "refractive_index_at_589_nm_by_polarisation": {"at 27° from c": 1.59, "along b": 1.68, "at 29° from a": 1.71}, "birefringence_at_long_wavelengths": 0.104, "birefringence_at_589_nm": 0.115, "abbe_number": 39, "onset_of_direct_absorption_at_1_per_μm_eV": 5.6, "onset_above_band_gap_eV": 0.01, "onset_of_direct_absorption_at_10_per_μm_eV": 5.61, "direct_absorption_at_589_nm_per_μm": 0, "efficiency_of_an_ideal_solar_cell_0.5_μm_thick_by_direct_absorption_percent": 0.0}, "structure": {"cell": {"a": 10.769, "b": 5.709, "c": 11.959, "beta": 91.33}, "sites": [["C", "2a", 0.0109, 0, 0.2822], ["C", "2a", 0.0224, 0.4111, 0.4055], ["C", "2a", 0.0873, 0.8518, 0.6514], ["C", "2a", 0.093, 0.6444, 0.7123], ["C", "2a", 0.1211, 0.0573, 0.3396], ["C", "2a", 0.1246, 0.2635, 0.4024], ["C", "2a", 0.1383, 0.3336, 0.0304], ["C", "2a", 0.2553, 0.0381, 0.9191], ["C", "2a", 0.2317, 0.8964, 0.3344], ["C", "2a", 0.264, 0.2223, 0.0104], ["C", "2a", 0.3274, 0.1907, 0.2071], ["C", "2a", 0.3545, 0.0155, 0.3022], ["C", "2a", 0.3635, 0.4025, 0.9848], ["C", "2a", 0.4526, 0.8335, 0.2737], ["H", "2a", 0.0064, 0.8384, 0.2343], ["H", "2a", 0.0278, 0.5707, 0.4543], ["H", "2a", 0.0698, 0.2001, 0.0505], ["H", "2a", 0.1074, 0.4228, 0.9538], ["H", "2a", 0.1684, 0.9636, 0.6469], ["H", "2a", 0.1431, 0.4612, 0.0981], ["H", "2a", 0.1787, 0.5953, 0.7558], ["H", "2a", 0.189, 0.9018, 0.9408], ["H", "2a", 0.2063, 0.3105, 0.4518], ["H", "2a", 0.2243, 0.1191, 0.8407], ["H", "2a", 0.2131, 0.7574, 0.2736], ["H", "2a", 0.2496, 0.8116, 0.4151], ["H", "2a", 0.3456, 0.9574, 0.9052], ["H", "2a", 0.3479, 0.4667, 0.8998], ["H", "2a", 0.3612, 0.5501, 0.0422], ["H", "2a", 0.3818, 0.2951, 0.4187], ["H", "2a", 0.4555, 0.322, 0.9895], ["H", "2a", 0.4451, 0.7698, 0.1884], ["H", "2a", 0.4525, 0.6886, 0.3325], ["O", "2a", 0.3018, 0.0826, 0.1112], ["O", "2a", 0.3253, 0.3998, 0.223], ["O", "2a", 0.3694, 0.5668, 0.5216], ["O", "2a", 0.3913, 0.8664, 0.6663], ["O", "2a", 0.429, 0.4562, 0.7158], ["N", "2a", 0.4154, 0.1346, 0.3973], ["S", "2a", 0.4336, 0.6496, 0.6207]], "relaxed_in": "r²SCAN+rVV10", "starting_structure": "a measured one from the Crystallography Open Database"}, "ground_state": {"method": "r²SCAN+rVV10", "program": "dft", "energy_above_hull_meV_per_atom": 194, "magnetic_order": "none"}, "notes_on_the_results": {"notes": ["Every transition is moved up by 0.81 eV, which makes the least direct gap 5.60 eV, as in HSE06. That is also its band gap, to within 0.02 eV.", "The transition across r²SCAN+rVV10's least direct gap, at a point near k = (0.5, 0.42, −0.5), is weak: its Kane energy 2|p|²/m is 0.25 eV, as a mean over polarisations. The first transition at that point whose mean Kane energy is 1 eV or more lies 0.08 eV higher. But absorption is strong just above that gap, so the transition across the least direct gap doesn't describe the edge.", "The polarisations' onsets lie close together: their spread, from where one reaches 1 per μm to where all do, is 0.03 eV.", "Up to 13 eV, the mean ε₂, smoothed by 0.1 eV, has peaks of 3.9 at 6.1 eV, 0.89 at 7.5 eV and 2.4 at 10.7 eV."]}, "run_times": {"this_property": ["HSE06 single point with band energies (80 atoms, 8 k-points, bands at 8 k-points): 90 s on 32 vCPUs (Intel Xeon).", "r²SCAN+rVV10 single point with independent-particle optics (80 atoms, 24 k-points, 12-point k-mesh for the optics, 300 bands, k·p interpolation between the k-points): 35 s on 16 vCPUs (AMD EPYC).", "r²SCAN+rVV10 single point with independent-particle optics (80 atoms, 24 k-points, 1 k-point for the optics, 126 empty bands): 68 s on 16 vCPUs (Intel Xeon).", "Together these used 75 vCPU-minutes."]}}